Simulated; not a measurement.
{"formula": "RbAg2VBr8", "space_group": "P-1", "property": "refractive index and optical absorption", "method": {"name": "r²SCAN+rVV10 by independent particles, moved to HSE06's gap, without excitons, local fields, phonons or spin–orbit coupling", "program": "dft", "known_error": "Our tests don't cover a spectrum that fails its checks."}, "notes": ["HSE06 can hold up moments and open a false gap in a compound that is really a metal, as many with one d electron or a mixed valence are.", "The remaining notes are on the crystal's structure and ground state.", "Without a U, the gap in r²SCAN+rVV10 of a compound with moments on an open d shell can be several times too narrow.", "r²SCAN+rVV10 can choose the wrong magnetic order, or give one to a crystal that really has none."], "caution": "Some of these results are doubtful; see the notes after them.", "structure": {"cell": {"a": 6.726, "b": 6.382, "c": 8.22, "alpha": 76.37, "beta": 84.7, "gamma": 87.18}, "sites": [["Rb", "1a", 0, 0, 0], ["Ag", "2i", 0.4546, 0.5173, 0.7585], ["V", "1g", 0, 0.5, 0.5], ["Br", "2i", 0.0239, 0.5641, 0.7864], ["Br", "2i", 0.1762, 0.8256, 0.3819], ["Br", "2i", 0.3273, 0.2819, 0.5305], ["Br", "2i", 0.4984, 0.2169, 0.0431]], "relaxed_in": "r²SCAN+rVV10", "starting_structure": "a calculated one from the Alexandria database"}, "values": {"refractive_index_at_589_nm": null, "onset_of_direct_absorption_at_1_per_μm_eV": null}, "ground_state": {"method": "r²SCAN+rVV10", "program": "dft", "energy_above_hull_meV_per_atom": 43, "magnetic_order": "antiferromagnetic"}, "notes_on_the_results": {"notes": ["The unshifted direct gap is under 0.15 eV. The dipoles grow as one over that gap, and a shift doesn't shrink them, so the absorption near the edge can be far too high. So none of the figures in these notes is given as a value.", "Optical spectrum by independent particles, in the DFT code with r²SCAN+rVV10, without excitons, local fields, phonons or spin–orbit coupling. Every transition is moved up by 0.53 eV, which makes the least direct gap 0.68 eV, as in HSE06. The band gap in HSE06 is 0.59 eV, and without phonons nothing is absorbed between the two.", "The transition across r²SCAN+rVV10's least direct gap is weak: its Kane energy 2|p|²/m is 0.08 eV, as a mean over polarisations. No transition at that point up to 3.0 eV higher has a mean Kane energy of 1 eV. But absorption is strong just above that gap, from transitions at other k-points, so this one doesn't describe the edge, which is given no Kane energy.", "Averaged over polarisations, absorption reaches 1 per μm (10⁴ cm⁻¹) at 0.68 eV, which is 0.09 eV above the band gap of 0.59 eV, and 10 per μm at 0.68 eV. At 589 nm (2.10 eV) it is 22 per μm.", "The polarisations' onsets lie close together: their spread, from where one reaches 1 per μm to where all do, is 0.01 eV.", "Up to 8 eV, the mean ε₂, smoothed by 0.1 eV, has peaks of 31 at 0.7 eV, 2.8 at 3.6 eV and 2.4 at 6.2 eV.", "With the ions held, the mean permittivity is 16.75 in the static limit, for a long-wave index of 4.09 and a birefringence of 3.328. At 589 nm the mean refractive index is 1.41 (0.89 at 16° from b, 1.84 at 23° from a and 2.07 at 34° from c), with a birefringence of 1.175. That photon's energy lies above the direct gap, so the index there is the real part of a complex one, and can change fast with the wavelength. The mean index rises by 0.2334 from 656 to 486 nm, for an Abbe number of 1.8, which doesn't count, since the crystal absorbs at or near those wavelengths.", "Sunlight (AM1.5G) offers 62.8 mA/cm² above the band gap of 0.59 eV, of which a film 500 nm thick on a mirror, with no reflection at its front, absorbs 61.1 by direct transitions. With only the radiative loss of a perfect absorber with that gap, the film's efficiency would be 18.0%.", "The shift exceeds the gap that it corrects, so the strength of the absorption near the edge is uncertain. In a magnet one shift for all transitions is crude, and those within an ion's own shell, which colour many such crystals, are missing.", "The remaining notes are on the crystal's structure and ground state.", "The crystal's relaxation moved far from the starting structure."]}, "run_times": {"this_property": ["HSE06 single point with band energies, 5 runs (24 atoms, 12 k-points, spin-polarised): from 73 s (bands at 8 k-points) to 2.1 min (bands at 11 k-points) on 32 vCPUs (Intel Xeon), summing to 7.8 min.", "PBEsol+U single point, 5 runs (24 atoms, 6 k-points, spin-polarised): 32 to 57 s each on 4 vCPUs (Intel Xeon), summing to 3.8 min.", "PBEsol+U search for the lowest filling of the orbitals (24 atoms, 6 k-points, spin-polarised, light settings): 21 min on 4 vCPUs (Intel Xeon).", "PBEsol+U single point (24 atoms, 6 k-points, spin-polarised): 1.8 min on 4 vCPUs (Intel Xeon).", "r²SCAN+rVV10 single point with independent-particle optics (24 atoms, 144 k-points, 36-point k-mesh for the optics, 247 bands, k·p interpolation between the k-points, spin-polarised): 5.5 min on 16 vCPUs (Intel Xeon).", "r²SCAN+rVV10 single point with independent-particle optics (24 atoms, 144 k-points, 1 k-point for the optics, 41 empty bands, spin-polarised): 12 min on 16 vCPUs (Intel Xeon).", "Together these used 11 vCPU-hours."]}}